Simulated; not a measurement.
{"material": "amorphous C₉₄H₆ at 3.098 g/cm³", "family": "covalent amorphous films", "design": {"base": "C", "second": "H", "second_percent": 6, "third": null, "third_percent": 0, "fourth": null, "fourth_percent": 0, "packing": 92}, "nominal_atomic_percent": {"C": 94.0, "H": 6.0}, "method": "One cell of this glass, which learned potentials quenched from the melt and DFT then relaxed. One cell's values scatter about the glass's. Springs hindered gas molecules from forming while it was hot, and where there is Si they also hinder any O from bonding to C or H. The density is an input. So fast a quench leaves far more dangling bonds than a real film has, and the composition may really crystallise or unmix. VASP then calculated the cells in r²SCAN+rVV10 at one k-point, without spin. A cell counts as relaxed if no force is over 0.15 eV/Å. A learned potential proposes how the ions follow a strain or a field, and directions in which it slides are pinned. That can leave one cell's modulus a fifth too high. The moduli are Voigt's averages, an upper bound. Neighbours are counted within 0.4 Å of the sum of their covalent radii but not across four-membered rings, and their means are over the atoms other than hydrogen. The mean bond length averages each kind of bond's median, and leaves out bonds to hydrogen. The formation energy is from the elements' crystals and molecules, whose runs had their own cutoff and k-meshes, with no correction. The electrons' responses are plain r²SCAN's. The spectrum is of independent electrons on a finer mesh, with the empty bands raised by HSE06's shift. The index is at 633 nm, from ε∞ in a finite field, with that spectrum's dispersion. A defect's absorption can pull a cell's index below √ε∞.", "check_against_measurements": {"summary": "Against measurements on deposited films, at their measured densities, this method's mean error, and its root-mean-square error in a change, were: Young's modulus 15% high and 31% (9 cases, and 4 with no value); index 31% high and 76% (10 cases, and 7 with no value); dielectric constant κ 4% low and 23% (13 cases, and 1 with no value). Over amorphous materials of all sorts, they were 1% high and 2% for 50 bond lengths, and 1% high and 13% for 53 coordination numbers. The index did no better than predicting no change. No formation energy or thermal conductivity was compared.", "properties": {"Young's modulus": {"bar": "missed, with an error in a change of 31%, against a bar of 22% and 143% for predicting no change", "least_change_taken_as_resolved": "37%"}, "dielectric constant κ": {"bar": "missed, with an error in a change of 23%, against a bar of 15% and 40% for predicting no change", "least_change_taken_as_resolved": "27%"}, "mean bond length": {"bar": "missed, with an error in a change of 2.7% among films, against a bar of 2% and 22% for predicting no change", "least_change_taken_as_resolved": "4%"}, "mean coordination number": {"bar": "missed, with an error in a change of 13% (15% among films), against a bar of 10% and 69% for predicting no change", "least_change_taken_as_resolved": "17%"}}, "failed": {"refractive index": "an error in a change of 76%, against a bar of 3.5% and 18% for predicting no change"}}, "atoms_in_the_cell": {"C": 97, "H": 6}, "density_g_per_cm3": 3.098, "youngs_modulus_gpa": 689.47, "mean_coordination": 3.588, "mean_bond_length_angstrom": 1.495, "formation_energy_ev_per_atom": 0.568, "pressure_gpa": 22.511, "bulk_modulus_gpa": 376.027, "shear_modulus_gpa": 288.625, "hse06_gap_between_levels_at_gamma_ev": 0.675, "failures": ["It gave no response to a field. Its gap in r²SCAN is under 0.25 eV, which is too narrow for a finite field."], "structure_from_the_learned_potential": {"cubic_cell_side_angstrom": 8.562, "positions_angstrom": {"C": [[4.769, 0.287, 7.592], [7.456, 4.232, 2.346], [7.129, 4.773, 3.513], [5.628, 0.451, 3.147], [5.346, 7.075, 1.28], [6.876, 7.195, 6.768], [2.816, 4.772, 5.947], [7.538, 2.877, 4.888], [4.216, 7.315, 2.3], [7.426, 2.137, 3.647], [0.888, 3.318, 7.668], [4.783, 5.987, 5.27], [7.117, 2.517, 8.546], [4.736, 8.42, 5.376], [4.936, 4.524, 7.319], [7.408, 5.334, 1.321], [0.349, 0.425, 1.638], [5.965, 1.874, 3.548], [8.078, 0.766, 3.913], [2.322, 2.557, 7.562], [8.04, 2.895, 2.416], [7.637, 6.691, 7.934], [3.633, 2.274, 3.511], [5.282, 0.974, 6.388], [8.04, 2.647, 0.958], [3.282, 3.524, 8.299], [1.624, 3.376, 1.485], [0.021, 0.11, 0.339], [0.866, 0.464, 7.929], [3.424, 4.621, 3.481], [1.254, 0.872, 5.672], [0.891, 3.215, 2.658], [5.611, 5.316, 8.247], [1.62, 0.744, 1.948], [0.213, 6.039, 1.569], [1.302, 6.468, 5.437], [2.858, 6.861, 1.996], [1.368, 3.554, 3.885], [5.668, 2.356, 0.248], [1.107, 6.231, 0.532], [7.919, 0.233, 2.581], [0.582, 4.825, 7.123], [4.97, 2.6, 4.065], [3.1, 2.265, 6.28], [4.749, 3.063, 7.812], [1.873, 0.755, 3.302], [4.881, 6.524, 8.511], [7.62, 8.391, 6.299], [0.571, 8.503, 6.614], [0.665, 6.385, 2.825], [4.62, 2.311, 6.489], [3.176, 0.215, 7.294], [2.224, 1.05, 8.166], [3.24, 3.469, 5.417], [7.443, 7.866, 0.216], [7.693, 4.293, 4.759], [6.654, 0.121, 2.199], [0.597, 6.255, 7.735], [6.012, 6.641, 4.507], [7.393, 2.33, 6.092], [3.434, 4.894, 7.407], [2.42, 6.834, 4.467], [4.247, 0.237, 2.604], [1.962, 6.777, 3.06], [5.315, 7.418, 7.344], [2.946, 3.781, 1.192], [2.446, 6.469, 0.747], [6.206, 8.313, 0.913], [3.4, 0.092, 4.856], [6.972, 4.924, 5.9], [5.154, 0.847, 0.35], [3.443, 5.634, 4.656], [3.98, 0.798, 1.28], [7.762, 2.999, 7.307], [7.054, 5.318, 8.366], [1.304, 5.009, 5.814], [5.871, 8.153, 4.437], [2.972, 7.314, 7.082], [7.15, 0.197, 4.946], [0.633, 4.23, 4.796], [6.402, 5.942, 3.307], [7.656, 4.507, 7.181], [3.278, 0.792, 3.61], [2.81, 3.396, 4.035], [1.361, 7.139, 6.707], [6.785, 1.043, 6.143], [6.328, 6.189, 1.977], [2.725, 0.834, 5.933], [0.935, 0.751, 4.263], [3.698, 4.548, 2.105], [5.425, 4.636, 5.87], [0.696, 3.145, 0.499], [3.367, 6.301, 8.165], [4.793, 3.361, 5.333], [7.004, 6.335, 5.621], [2.66, 0.896, 0.981], [4.428, 7.144, 6.213]], "H": [[0.891, 1.858, 5.947], [4.573, 5.037, 1.705], [4.488, 6.791, 3.196], [0.028, 6.366, 3.684], [5.5, 2.778, 1.246], [3.713, 2.397, 2.441]]}}, "structure_relaxed_by_dft": {"cubic_cell_side_angstrom": 8.562, "positions_angstrom": {"C": [[4.768, 0.298, 7.589], [7.448, 4.226, 2.34], [7.143, 4.776, 3.502], [5.618, 0.449, 3.152], [5.353, 7.086, 1.277], [6.889, 7.202, 6.767], [2.822, 4.779, 5.95], [7.522, 2.871, 4.884], [4.22, 7.311, 2.297], [7.405, 2.132, 3.647], [0.859, 3.297, 7.661], [4.791, 5.995, 5.287], [7.112, 2.517, 8.552], [4.733, 8.422, 5.378], [4.933, 4.525, 7.326], [7.411, 5.337, 1.323], [0.344, 0.384, 1.634], [5.957, 1.877, 3.539], [8.07, 0.753, 3.915], [2.322, 2.552, 7.557], [8.038, 2.88, 2.422], [7.633, 6.678, 7.927], [3.626, 2.262, 3.521], [5.281, 0.979, 6.381], [8.036, 2.611, 0.97], [3.276, 3.526, 8.286], [1.629, 3.353, 1.496], [8.56, 0.131, 0.315], [0.86, 0.491, 7.93], [3.451, 4.635, 3.48], [1.252, 0.883, 5.664], [0.897, 3.189, 2.668], [5.603, 5.315, 8.284], [1.608, 0.72, 1.929], [0.226, 6.034, 1.597], [1.324, 6.489, 5.46], [2.864, 6.852, 2.008], [1.373, 3.541, 3.901], [5.657, 2.357, 0.25], [1.108, 6.234, 0.55], [7.905, 0.194, 2.591], [0.578, 4.83, 7.137], [4.968, 2.607, 4.062], [3.111, 2.262, 6.268], [4.744, 3.068, 7.814], [1.858, 0.746, 3.295], [4.89, 6.544, 8.505], [7.636, 8.396, 6.3], [0.576, 8.521, 6.611], [0.68, 6.369, 2.857], [4.628, 2.32, 6.488], [3.17, 0.225, 7.287], [2.228, 1.058, 8.159], [3.246, 3.475, 5.416], [7.409, 7.905, 0.193], [7.708, 4.292, 4.752], [6.643, 0.131, 2.205], [0.601, 6.264, 7.745], [5.995, 6.641, 4.509], [7.385, 2.336, 6.091], [3.43, 4.897, 7.409], [2.457, 6.89, 4.48], [4.243, 0.232, 2.601], [1.971, 6.796, 3.078], [5.321, 7.433, 7.344], [2.955, 3.779, 1.198], [2.448, 6.48, 0.756], [6.184, 8.331, 0.915], [3.375, 0.053, 4.846], [6.97, 4.92, 5.894], [5.144, 0.851, 0.352], [3.458, 5.65, 4.671], [3.973, 0.8, 1.276], [7.786, 2.998, 7.303], [7.073, 5.331, 8.375], [1.31, 5.014, 5.818], [5.867, 8.159, 4.44], [2.976, 7.319, 7.088], [7.144, 0.201, 4.956], [0.646, 4.252, 4.793], [6.389, 5.944, 3.303], [7.658, 4.52, 7.183], [3.266, 0.788, 3.605], [2.815, 3.406, 4.038], [1.384, 7.148, 6.728], [6.787, 1.044, 6.135], [6.324, 6.186, 1.975], [2.725, 0.836, 5.926], [0.925, 0.75, 4.257], [3.717, 4.532, 2.104], [5.431, 4.652, 5.889], [0.698, 3.093, 0.508], [3.37, 6.315, 8.168], [4.798, 3.373, 5.33], [7.012, 6.341, 5.603], [2.658, 0.892, 0.974], [4.428, 7.154, 6.216]], "H": [[0.896, 1.875, 5.929], [4.611, 4.983, 1.649], [4.494, 6.79, 3.195], [0.038, 6.354, 3.72], [5.489, 2.791, 1.249], [3.689, 2.401, 2.453]]}}, "run_times": ["melt and quenches on learned NEPs in LAMMPS, and an anneal on PET-MAD-S 1.6, 6 runs (102 to 103 atoms): 3,325 to 3,573 s each on 4 vCPUs (Intel Xeon).", "r²SCAN+rVV10 relaxation in VASP, 6 runs (102 to 103 atoms): 177 to 1,112 s each on 16 vCPUs (AMD EPYC, Intel Xeon).", "r²SCAN response to a field in VASP, with no result, 3 runs: 42 to 62 s each on 16 vCPUs (AMD EPYC).", "r²SCAN+rVV10 elastic constants in VASP, 6 runs (102 to 103 atoms): 334 to 1,109 s each on 16 vCPUs (AMD EPYC, Intel Xeon).", "HSE06 levels in VASP, 4 runs (102 to 103 atoms): 65 to 170 s each on 16 vCPUs (AMD EPYC).", "r²SCAN optical spectrum in VASP, 4 runs (102 to 103 atoms): 304 to 350 s each on 16 vCPUs (AMD EPYC, Intel Xeon).", "r²SCAN response to a field in VASP (102 atoms): 939 s on 16 vCPUs (AMD EPYC).", "r²SCAN+rVV10 force constants in VASP (102 atoms): 614 s on 16 vCPUs (AMD EPYC)."]}